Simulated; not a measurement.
{"formula": "SrZn2F6", "space_group": "P-31m", "property": "surface energy and band edges", "of": {"face": "(1 0 -1 0)", "termination": "2 F, with Zn at 0.14 Å beneath it as cut"}, "method": {"name": "r²SCAN on a slab, with HSE06 for the band edges that are marked so", "program": "dft", "known_error": "In our tests on ten faces, ionisation energies were on average 0.4 eV off in HSE06 and 0.8 in r²SCAN, and up to 1.1 and 1.7 too low (MgO), and seven faces' affinities 0.3 and 0.4 eV off on average, and up to 0.9 and 1.2; the surface energy is untested."}, "notes": ["The cut breaks 14.4 Zn–F (2.03 Å) bonds per nm², for the two new faces together.", "The slab is bare and stoichiometric. A learned potential (PET-OMat) chose its cut and starting positions, from which r²SCAN relaxed it, with its middle held. A reconstruction may have been missed.", "The remaining notes are on the crystal's structure and ground state.", "The gap of a halide in r²SCAN is typically 25 to 35% too narrow, by our tests."], "structure": {"cell": {"a": 5.308, "c": 5.215}, "sites": [["Sr", "1a", 0, 0, 0], ["Zn", "2d", "1/3", "2/3", 0.5], ["F", "6k", 0.3648, 0, 0.2853]], "relaxed_in": "r²SCAN", "starting_structure": "a calculated one from the Alexandria database", "slab": {"atoms": 45, "thickness_A": 23.0, "surface_cell": {"a": 5.21, "b": 5.31, "gamma": 90.0}}}, "values": {"surface_energy_J_per_m2": 0.69, "ionisation_energy_eV": 8.06, "electron_affinity_eV": 2.69, "ionisation_energy_hse06_eV": 9.36, "electron_affinity_hse06_eV": 2.23, "gap_at_face_eV": 5.37, "tensile_surface_stress_averaged_over_directions_N_per_m": 0.5, "outer_atoms_move_out_from_slab_middle_A": {"F": 0.04}}, "ground_state": {"method": "r²SCAN", "program": "dft", "energy_above_hull_meV_per_atom": 13, "magnetic_order": "none"}, "notes_on_the_results": {"notes": ["Another cut of this face gives 0.72 J/m²."]}, "run_times": {"this_property": ["The learned potential PET-OMat, first guess at the structure, which DFT may not use (9 atoms): 9 s on 4 vCPUs (AMD EPYC).", "The learned potential PET-OMat, screening and relaxations of candidate slabs, 3 runs (at most 128 atoms): from 48 s (1 face) to 6.9 min (12 faces) on 16 vCPUs (Intel Xeon), summing to 8.7 min.", "r²SCAN relaxation in a fixed cell, 8 runs (cell with vacuum): from 13 s (27 atoms, 12 k-points, 5 steps) to 67 s (90 atoms, 8 k-points, 5 steps) on 16 vCPUs (AMD EPYC), summing to 4.6 min.", "r²SCAN single point, 8 runs (cell with vacuum): from 11 s (27 atoms, 12 k-points) to 43 s (90 atoms, 8 k-points) on 16 vCPUs (AMD EPYC), summing to 2.5 min.", "r²SCAN single point, 8 runs: from 8 s (9 atoms, 96 k-points) to 28 s (27 atoms, 16 k-points, cell with vacuum) on 4 vCPUs (AMD EPYC), summing to 1.8 min.", "r²SCAN single point with band energies, 4 runs (cell with vacuum): from 36 s (54 atoms, 12 k-points, bands at 18 k-points) to 87 s (45 atoms, 16 k-points, bands at 38 k-points) on 16 vCPUs, summing to 3.9 min.", "r²SCAN single point with band energies (9 atoms, 4×4×4 k-mesh, bands at 1 k-point): 5 s on 4 vCPUs (AMD EPYC).", "HSE06 single point with band energies (9 atoms, 4×4×4 k-mesh, bands at 1 k-point): 9 s on 16 vCPUs (AMD EPYC).", "HSE06 single point, 4 runs (cell with vacuum): from 18 s (27 atoms, 9 k-points) to 74 s (54 atoms, 6 k-points) on 16 vCPUs (AMD EPYC), summing to 2.9 min.", "Together these used 6.2 vCPU-hours.", "These runs were for 4 cuts of its faces together."]}}